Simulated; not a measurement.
{"formula": "Fe2NiIr6", "space_group": "P4_2/mnm", "property": "magnetocrystalline anisotropy and orbital moments", "method": {"name": "r²SCAN with spin–orbit coupling, in the projected form, by second variation, summed by tetrahedra, without the spins' canting", "program": "dft", "known_error": "On 20 ferromagnetic metals in our tests, given their measured structures and orders, it had the measured easy direction for 16 and the anisotropy constant within a factor of two for 10, but another order can reverse its sign. r²SCAN has no unique form for spins that can tilt. On 60 random magnets with small cells, in the DFT code but with smearing, older PAW data and coarser k-meshes, the spin–orbit part in its multicollinear form, which we trust less, differed from the projected form's by a median of 21%, and had the other sign for 6."}, "notes": ["In the calculated order, spins are parallel out to 2.70 Å, and opposed in all of the Fe–Ni pairs at 3.71 Å and in none of the Fe–Fe pairs at 3.83 Å. The real crystal's pattern can be another.", "The anisotropy is for 0 K, and includes the dipolar energy. We haven't tested the orbital moments against measurements.", "An element's sites are numbered as they come in the structure.", "The remaining notes are on the crystal's structure and ground state.", "r²SCAN puts the magnetic metals Cr, Fe and Co too low in energy beside many of their compounds, so one that has been made can seem unstable, most of all where that element is among its competing phases.", "r²SCAN can give a metal moments that are too large, or that the real one lacks, and can choose the wrong order."], "caution": "Some of these results are doubtful; see the notes after them.", "values": {"anisotropy_constant_MJ_per_m3": 0.53, "anisotropy_energy_meV_per_magnetic_atom": 0.13, "easy_axis": "c", "direction_is_clear_of_the_k_point_error": true, "orbital_moments_μB": {"spins along c": {"Fe": 0.089, "Ni": 0.009, "Ir1": 0.008, "Ir2": -0.01}, "spins along [110]": {"Fe": 0.092, "Ni": 0.017, "Ir1": 0.015, "Ir2": -0.008}}}, "structure": {"cell": {"a": 7.946, "c": 3.827}, "sites": [["Fe", "4f", 0.33, 0.33, 0], ["Ni", "2a", 0, 0, 0], ["Ir", "4g", 0.3399, 0.6601, 0], ["Ir", "8i", 0.0062, 0.6697, 0]], "relaxed_in": "r²SCAN", "starting_structure": "a calculated one from the Alexandria database"}, "ground_state": {"method": "r²SCAN", "program": "dft", "energy_above_hull_meV_per_atom": 50, "magnetic_order": "antiferromagnetic"}, "notes_on_the_results": {"notes": ["Spin–orbit coupling is added to the collinear state by second variation. In r²SCAN the spin moments within atomic spheres are Fe ±3.10, Ni ±0.72, Ir1 ±0.06, Ir2 ±0.09 μB. The magnetic atoms are taken to be those of Fe and Ni.", "The easy axis is c. Spins at right angles to it, along [110], cost 0.133 meV per magnetic atom more, so K = 0.53 MJ/m³, to within about 0.12 from the k-points and how they are summed.", "In meV per magnetic atom, the energy along [110] less that along c is made of +0.042 from spin–orbit coupling in second variation with smearing, +0.063 from removing the smearing and +0.029 from the dipolar fields between the atoms (without a sample's shape). Half the change in each element's spin–orbit energy is Fe −0.015, Ni +0.023, Ir −0.301. That splits what two elements cause together equally between them, and would add up to the first part if second order were exact. Here the shares add up to −0.294, which is far from it, so they are at best a rough guide to which element causes the anisotropy.", "Orbital moments are means over a site's atoms, projected on orthogonalised (Löwdin) atomic orbitals, in second variation, and positive where parallel to the atom's spin.", "The elements' parts add up to far more than the first part, as second order isn't enough, so second variation may be far off a self-consistent result.", "The dipolar part is summed over the spin density of the run without spin–orbit coupling. It leaves out each atom's field on itself, taking an atom to be all the points that lie nearest to it.", "In its projected form, r²SCAN sees the spin density only along the direction that is being tested, so a tilt of the spins away from that direction has no exchange field. Symmetry lets the spins cant when they lie along some of these directions. The projected form leaves out the energy of that canting, which can exceed the whole anisotropy, and reverse its sign.", "By the DFT code's own check, second variation's spin–orbit part may be off even in sign, through terms of higher order in the coupling or too coarse a k-mesh.", "The finest k-mesh has 6,750 points. The directions' energies are summed on it by tetrahedra, which have no smearing but converge more slowly with the k-mesh. The density, the spin and orbital moments and the elements' shares have a Gaussian smearing of 0.1 eV. The PAW data and the cutoff, of 627 eV, are the defaults of the DFT code."]}, "run_times": {"this_property": ["r²SCAN single point (18 atoms, 250 k-points, spin-polarised): 60 s on 16 vCPUs (Intel Xeon).", "NumPy and SciPy, dipolar sum over the spin density: 12 s on 16 vCPUs (Intel Xeon).", "r²SCAN single point with force-theorem magnetic anisotropy, continued from the converged state, 2 runs (18 atoms, 250 k-points, spin-polarised): 13 min (2,000-point k-mesh for the non-self-consistent bands) and 32 min (6,750-point k-mesh for the non-self-consistent bands) on 16 vCPUs (Intel Xeon).", "Together these used 12 vCPU-hours."]}}